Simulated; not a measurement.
{"formula": "RbCaH2F", "space_group": "P4/mmm", "property": "effective masses", "method": {"name": "r²SCAN without spin–orbit coupling or phonons, as the bare bands' conductivity masses, averaged over each edge's carriers at 300 K", "program": "The DFT code and BoltzTraP2 26.3.1", "known_error": "In our tests against HSE06 with spin–orbit coupling, r²SCAN's mean masses were 8% off for the electrons of 12 semiconductors and 13% off for the holes of nine, which were mostly too light."}, "notes": ["A carrier's mass is the harmonic mean over directions.", "The distance to the next band is the least at one k-point, among the states within 0.1 eV of the edge.", "The remaining notes are on the crystal's structure and ground state.", "The gap in r²SCAN is typically 20 to 30% too narrow, by our tests."], "values": {"electron_mass_mₑ": 0.52, "electron_masses_by_direction_mₑ": {"in the ab plane": 0.46, "along c": 0.69}, "electron_density_of_states_mass_mₑ": 0.52, "effective_density_of_conduction_states_at_300_K_per_cm3": 9.3e+18, "conduction_bottom_at": "M", "distance_to_the_next_conduction_band_eV": 1.86, "hole_mass_mₑ": 1.3, "hole_masses_by_direction_mₑ": {"in the ab plane": 1.1, "along c": 2.1}, "hole_density_of_states_mass_mₑ": 2.2, "effective_density_of_valence_states_at_300_K_per_cm3": 8.2e+19, "valence_top_at": "M", "distance_to_the_next_valence_band_eV": 0.0}, "structure": {"cell": {"a": 4.493, "c": 4.463}, "sites": [["Rb", "1a", 0, 0, 0], ["Ca", "1d", 0.5, 0.5, 0.5], ["H", "2e", 0, 0.5, 0.5], ["F", "1c", 0.5, 0.5, 0]], "relaxed_in": "r²SCAN", "starting_structure": "a calculated one from the Alexandria database"}, "ground_state": {"method": "r²SCAN", "program": "dft", "energy_above_hull_meV_per_atom": 7, "magnetic_order": "none"}, "notes_on_the_results": {"notes": ["Two bands meet at the valence top, to within 5 meV."]}, "run_times": {"this_property": ["r²SCAN single point with band energies, 6 runs (5 atoms, 5×5×5 k-mesh): from 5 s (bands at 70 k-points) to 8 s (bands at 320 k-points) on 4 vCPUs (Intel Xeon), summing to 37 s.", "BoltzTraP2, band interpolation and Boltzmann transport (5 atoms, 3 bands, 348 irreducible k-points): 19 s on 4 vCPUs (AMD EPYC).", "Together these used 3.7 vCPU-minutes."]}}